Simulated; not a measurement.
{"material": "amorphous Si₅₃Al₄₇ oxynitride with 42% N", "family": "silicate glasses and oxynitrides", "design": {"base": "Si", "second": "Al", "second_percent": 47, "third": null, "third_percent": 0, "fourth": null, "fourth_percent": 0, "nitrogen": 42}, "nominal_atomic_percent": {"Al": 19.12, "N": 24.92, "O": 34.41, "Si": 21.56}, "method": "The learned potential PET-MAD-S 1.6 cooled 6 melts of about 102 atoms (starting temperature 3700 to 4100 K) at 81 to 91 K/ps, with its pressure corrected to DFT's, to 45% of their starting temperature, and then to 300 K in a few ps. r²SCAN+rVV10 then relaxed each glass's atoms and volume at 0 K. Springs kept the hot anions from pairing. So fast a quench leaves more disorder than a real glass has, and the composition may really crystallise or unmix. VASP then calculated the cells in r²SCAN+rVV10 at one k-point, without spin. A cell counts as relaxed if no force is over 0.15 eV/Å. A learned potential proposes how the ions follow a strain or a field, and directions in which it slides are pinned. That can leave one cell's modulus a fifth too high. The moduli are Voigt's averages, an upper bound. Neighbours are counted within 1.32 times the cation's usual distance to its three nearest anions, and their means are over the cations. The mean bond length averages each kind of bond's median. The formation energy is from the elements' crystals and molecules, whose runs had their own cutoff and k-meshes, with no correction. The electrons' responses are plain r²SCAN's. The spectrum is of independent electrons on a finer mesh, with the empty bands raised by HSE06's shift. Tauc's line is fitted where α is 30,000 to 200,000 per cm, and no gap is given where it ends well below the cells' lowest transitions. The index is at 633 nm, from ε∞ in a finite field, with that spectrum's dispersion.", "check_against_measurements": {"summary": "Against measurements on dense films and bulk glasses of oxides and oxynitrides, this method's mean error, and its root-mean-square error in a change, were: density 1% low and 5% (45 cases); Young's modulus 18% low and 21% (29 cases); index 1% high and 3% (34 cases); dielectric constant κ 3% low and 37% (76 cases); Tauc gap 13% low and 23% (31 cases, and 1 with no value). Over amorphous materials of all sorts, they were 1% high and 2% for 50 bond lengths, and 1% high and 13% for 53 coordination numbers. No formation energy or thermal conductivity was compared.", "properties": {"density": {"bar": "met", "least_change_taken_as_resolved": "12%"}, "Young's modulus": {"bar": "missed, with an error in a change of 21% (23% among films), against a bar of 11% and 64% for predicting no change", "least_change_taken_as_resolved": "26%"}, "refractive index": {"bar": "missed, with an error in a change of 4.1% among films, against a bar of 3.5% and 19% for predicting no change", "least_change_taken_as_resolved": "7%"}, "dielectric constant κ": {"bar": "missed, with an error in a change of 37% (45% among films), against a bar of 15% and 90% for predicting no change", "least_change_taken_as_resolved": "45%"}, "Tauc gap": {"bar": "missed, with an error in a change of 23%, against a bar of 9% and 39% for predicting no change", "least_change_taken_as_resolved": "26%"}, "mean bond length": {"bar": "missed, with an error in a change of 2.7% among films, against a bar of 2% and 22% for predicting no change", "least_change_taken_as_resolved": "4%"}, "mean coordination number": {"bar": "missed, with an error in a change of 13% (15% among films), against a bar of 10% and 69% for predicting no change", "least_change_taken_as_resolved": "17%"}}}, "density_g_per_cm3": {"mean": 2.915, "standard_error": 0.047, "cells": 6}, "youngs_modulus_gpa": {"mean": 166.396, "standard_error": 5.745, "cells": 6}, "refractive_index": {"mean": 1.789, "standard_error": 0.017, "cells": 4}, "static_dielectric_constant": {"mean": 7.655, "standard_error": 0.548, "cells": 4}, "tauc_gap_ev": {"mean": 5.229, "standard_error": 0.032, "cells": 4}, "mean_coordination": {"mean": 4.117, "standard_error": 0.018, "cells": 6}, "mean_bond_length_angstrom": {"mean": 1.762, "standard_error": 0.003, "cells": 6}, "formation_energy_ev_per_atom": {"mean": -2.2, "standard_error": 0.008, "cells": 6}, "reuss_lower_bound_on_youngs_modulus_gpa": 157.176, "neighbours": {"Al": {"N": {"number": 1.94, "median_distance_angstrom": 1.885}, "O": {"number": 2.302, "median_distance_angstrom": 1.81}}, "N": {"Al": {"number": 1.48, "median_distance_angstrom": 1.885}, "Si": {"number": 1.803, "median_distance_angstrom": 1.726}}, "O": {"Al": {"number": 1.271, "median_distance_angstrom": 1.81}, "Si": {"number": 1.214, "median_distance_angstrom": 1.64}}, "Si": {"N": {"number": 2.076, "median_distance_angstrom": 1.726}, "O": {"number": 1.932, "median_distance_angstrom": 1.64}}}, "spectrum": {"note": "Near and below the gap it includes the defect states that so fast a quench leaves.", "photon_energy_ev": [4.2, 4.7, 5.2, 5.7, 6.2, 6.7, 7.2, 7.7, 8.2], "epsilon_2": [0.0, 0.01, 0.058, 0.105, 0.29, 0.542, 0.908, 1.418, 1.819]}, "notes_on_the_results": {"remarks": ["HSE06's highest filled and lowest empty levels at Γ, which may be a defect's, lie 4.71, 3.94, 4.77, 4.45 eV apart in the cells. It puts the six levels on each side of the gap 0.94 eV further apart, on average, than r²SCAN does.", "Tauc's line is fitted to the cells' mean r²SCAN spectrum of independent electrons, raised by that much, where α is 30,000 to 200,000 cm⁻¹. α first reaches 10,000 cm⁻¹ at 5.50 eV and 100,000 cm⁻¹ at 6.85 eV.", "The cells' own indices are 1.742, 1.826, 1.790, 1.795, and those cells' mean density is 2.911 g/cm³."]}, "run_times": ["melt and quench on the learned potential PET-MAD-S 1.6 (with VASP's single points, to correct its pressure), 6 runs (101 to 103 atoms): 5,475 to 7,257 s each on 4 vCPUs (AMD EPYC).", "r²SCAN+rVV10 relaxation in VASP, 6 runs (101 to 103 atoms): 168 to 335 s each on 16 vCPUs (AMD EPYC, Intel Xeon).", "r²SCAN response to a field in VASP, 4 runs (101 to 103 atoms): 569 to 1,270 s each on 16 vCPUs (AMD EPYC, Intel Xeon).", "r²SCAN+rVV10 force constants in VASP, 4 runs (101 to 103 atoms): 338 to 542 s each on 16 vCPUs (AMD EPYC).", "r²SCAN+rVV10 elastic constants in VASP, 6 runs (101 to 103 atoms): 582 to 797 s each on 16 vCPUs (AMD EPYC, Intel Xeon).", "HSE06 levels in VASP, 4 runs (101 to 103 atoms): 89 to 155 s each on 16 vCPUs (AMD EPYC).", "r²SCAN optical spectrum in VASP, 4 runs (101 to 103 atoms): 279 to 643 s each on 16 vCPUs (AMD EPYC, Intel Xeon)."]}